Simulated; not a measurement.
{"formula": "MoO3", "space_group": "Pnma", "property": "the electronic and static permittivities, Born charges and optical vibrations at Γ", "method": {"name": "the dielectric response, starting from the crystal as relaxed in revPBE", "program": "our DFT code", "run_in": "revPBE", "as_run": ["Our DFT code calculated the response to a field and the vibrations at Γ by perturbation theory in revPBE, for the relaxed crystal."], "by_quantity": ["birefringence: revPBE, of the electrons alone, at long wavelengths; in size", "refractive index: revPBE, of the electrons alone, at long wavelengths"], "in_general": "Perturbation theory gives the electronic permittivity and, except in most magnets, the Born charges. Where it can't take the ground state's functional, another stands in. Harmonic vibrations give the ions' part. Against measurements, r²SCAN's electronic permittivity was typically 5% off (HSE06's 2%), at worst 31% high or 66% low, and the top frequency 3%. Across 120 crystals, r²SCAN's static permittivity was typically 4% off below 20, and 21% above. Our DFT code gives the electrons' response and force constants. A repeat uses VASP. Our own scripts take slopes where runs give only forces or Berry phases, impose symmetry and sum rules, find the modes, and apply Gonze and Lee's formulas."}, "notes": ["Our DFT code calculated the response to a field and the vibrations at Γ by perturbation theory in revPBE, for the relaxed crystal."], "caution": "Some of these results are doubtful; see the notes after them.", "structure": {"cell": {"a": 18.856, "b": 3.671, "c": 4.008}, "sites": [["Mo", "4c", 0.0827, 0.25, 0.0762], ["O", "4c", 0.0717, 0.25, 0.5101], ["O", "4c", 0.1714, 0.25, 0.0327], ["O", "4c", 0.4476, 0.25, 0.4959]], "relaxed_in": "revPBE", "starting_structure": "a measured one from the Crystallography Open Database"}, "values": {"electronic_permittivity": 3.85, "static_permittivity": 11.1, "refractive_index": 1.961, "birefringence": 0.584, "lowest_optical_vibration_at_Γ_in_cm⁻¹": 6, "highest_vibration_at_Γ_without_the_longitudinal_shift_in_cm⁻¹": 1017, "highest_vibration_at_Γ_with_the_longitudinal_shift_in_cm⁻¹": 1017}, "notes_on_the_results": {"notes": ["Electronic permittivity ε∞, with the ions held: 2.61 along a, 4.84 along b and 4.08 along c, with a mean of 3.85. Well below the gap and above the vibrations, the mean gives a refractive index of 1.961, and the birefringence is 0.584. Light that passes straight through the layers has indices of 2.020 and 2.200, which differ by 0.180.", "Born charges in e, as means over directions: Mo +5.51 (principal values +2.82, +6.08 and +7.64), O1 −1.97 (principal values −4.42, −1.11 and −0.36), O2 −0.84 (principal values −1.57, −0.48 and −0.48), O3 −2.71 (principal values −6.05, −1.27 and −0.80).", "Static permittivity, with the ions free and the cell held: 3.18 along a, 22.8 along b and 7.31 along c, with a mean of 11.1. For a field straight across the layers it is 3.18. Of the 7.24 that the ions add to the mean, 2.94 comes from the vibration at 268 cm⁻¹ (kinetic energy 70% O and 30% Mo), 1.83 from that at 499 cm⁻¹ (96% O) and 1.20 from that at 183 cm⁻¹ (100% O). The polar vibrations' mean frequency, weighted by what each adds and taken over inverse squares, is 283 cm⁻¹. That leaves out those under 183 cm⁻¹, which together add under 0.01.", "Optical vibrations at Γ, without the longitudinal shift, run from 6 to 1017 cm⁻¹, and number 45. The lowest one's kinetic energy is 67% Mo and 33% O, and the highest one's 85% O and 15% Mo. With the field that a long polar wave brings, the highest frequency in any direction is 1017 cm⁻¹.", "The lowest frequency is too near zero to tell whether the crystal would distort, since for such a vibration a real one under 20 cm⁻¹ can't be told from an imaginary one."], "on_the_method": {"caveats": ["The lowest frequency is too near zero to tell whether the crystal would distort, since for such a vibration a real one under 20 cm⁻¹ can't be told from an imaginary one.", "Its layers, chains or molecules are all but unbound in this functional, so its volume probably depends on where the relaxation stopped."]}}, "run_times": {"this_calculation": ["Our DFT code, revPBE DFPT Γ-point phonons, permittivity and Born charges with their ground state (16 atoms, 36 k-points, 192-point k-mesh for the field's response in a reduced basis): 66 s on 16 vCPUs (AMD EPYC)."]}}